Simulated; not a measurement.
{"fragment": "C2", "formula": "C2", "face": "Al₃Ti(110)", "about": "Part of a network of reactions for the thermal atomic layer deposition of Al3Ti on itself. The slab was cut from the crystal at rev-vdW-DF2's lattice (a = 3.833, c = 8.610 Å), and is 8.1 Å thick, with its lowest 57% of atoms held and Al outermost. In rev-vdW-DF2 it had the lowest surface energy of 23 endings of 9 low-index faces that aren't polar, each in its smallest cell, at chemical potentials midway between those of the film's equilibria with its two neighbouring solids. In rev-vdW-DF2's tests of this slab with Cl, CO and an adatom, a finer k-mesh than the energies' moved an energy of adsorption by up to 0.03 eV (1.9%), a wider cell (where the site was the same) by 0.007 eV (0.5%), and more held layers by 0.07 eV (4.5%), where the percentages are of those energies' mean size.", "method": "Plane-wave PAW DFT. rev-vdW-DF2 made the structures and vibrations, from starts that learned potentials proposed, and r²SCAN+rVV10, optB88-vdW and RPBE are single points on those structures. optB88-vdW is close kin to rev-vdW-DF2, so their agreement shows little, and RPBE has no dispersion, so it binds large fragments too weakly. A star marks what is adsorbed. Each fragment is alone in its cell on a clean face, where a film that grows is crowded and rough. Energies are electronic, with no zero-point energy unless they say so. The slab is Al66Ti18, with its lowest 48 atoms held, in a cell of 1.40 nm² by 22.5 Å, with a dipole correction. Its k-mesh is 2×2 shifted for structures and 3×3 shifted for energies, which are extrapolated from a Gaussian smearing of 0.2 eV. Each energy had a search for lower electronic states. rev-vdW-DF2's also tested for a magnet, and the other methods have spin only where it found one. Free molecules and solids were relaxed in rev-vdW-DF2 too, in cells and meshes of their own, and each method has one cutoff for them and the slab. Atoms count as bonded within 1.22 times the sum of their covalent radii plus 0.1 Å, and hollows of different stacking aren't told apart. Wavenumbers are with the slab held still, so by the reduced mass the stretch of a bond to one of its atoms is too low, by up to about half where that atom is much the lighter.", "search": "The learned potential PET-MAD relaxed 40 starts, which were made by docking it at random sites. It then tried 16 changes to the lowest. Another learned potential relaxed 48 more starts. DFT relaxed 2 of the proposed structures.", "known_errors": ["Against 9 binding energies of H, O and small molecules on Ru, Rh and Ir, derived from measurements, the mean absolute error was 0.33 eV (29% of the mean size) in rev-vdW-DF2, 0.49 (43%) in r²SCAN+rVV10, 0.33 (29%) in optB88-vdW and 0.29 (25%) in RPBE. In rev-vdW-DF2, all of them were too strong. RPBE's error is mostly that of NH₃ and two alkanes, which it binds too weakly or not at all. In rev-vdW-DF2, 7 differences between them of over 0.2 eV (0.61 on average) were 25% off, and 100% had the right sign. So rev-vdW-DF2 missed our pass mark (0.2 eV and 25%, with differences under 50% off and 85% right in sign). Trends between faces are barely tested. No measured case had a halogen, a precursor or a large ligand, or was on Mo or a compound.", "No measured case had B, Si, P, a bare cluster or a C–C scission, and the error in an energy of formation grows with each atom.", "A random 75 early fragments were searched again, about three times as hard and from another seed. In rev-vdW-DF2 that found a state over 0.1 eV lower (3% of a mean formation energy) in 6 of them, by at most 0.8 eV. The larger ones among them had had about 50 to 65 starts on PET-MAD, where later ones have 112."], "formation_energy_eV": {"reaction": "2 CH4(g) → C2* + 4 H2(g)", "rev-vdW-DF2": 3.57, "r²SCAN+rVV10": 4.02, "optB88-vdW": 3.49, "RPBE": 4.2, "range": "0.71 eV, 19% of their mean size (0.53 eV without RPBE)", "signs": "agree"}, "formation_energy_per_atom_eV": {"rev-vdW-DF2": 1.79, "r²SCAN+rVV10": 2.01, "optB88-vdW": 1.74, "RPBE": 2.1}, "in_rev-vdW-DF2": {"bonded": "C to 2 Al and 1 Ti (×2)", "bonds_to_the_slab_Å": {"C1–Al(s)": [2.04, 2.04], "C1–Ti(s)": [2.15], "C2–Al(s)": [2.04, 2.04], "C2–Ti(s)": [2.15]}, "own_bonds_Å": {"C1–C2": 1.4}, "bader_charge_e": -2.99, "bader_charges_e": {"C1": -1.5, "C2": -1.5}, "work_function_eV": {"clean": 4.3, "with_it": 4.4}, "d_band_centre_of_the_bonded_atoms_when_clean_eV": 1.23, "largest_move_of_a_slab_atom_Å": 0.17, "wavenumbers_cm-1": "315 322 349 367 479 1147", "structure_Å": "C1 0.00 0.00 0.66; C2 0.00 1.40 0.66; Ti(s) 0.00 0.70 -1.37; Al(s) -1.39 -1.39 0.13; Al(s) 1.40 -1.39 0.12; Al(s) 1.40 2.79 0.13; Al(s) -1.39 2.79 0.12"}, "run_times": ["a search for a fragment's poses with the learned potential PET-MAD (86 atoms): 151 s on 16 vCPUs (AMD EPYC).", "relaxations with a learned potential, and not DFT (86 atoms): 5 s on one shared H100.", "rev-vdW-DF2 relaxation of a slab, 3 runs (84 to 86 atoms): 22 to 76 s each on 16 vCPUs (AMD EPYC).", "rev-vdW-DF2 single point on a slab, with a search for lower electronic states, 3 runs (84 to 86 atoms): 23 to 285 s each on 16 vCPUs (AMD EPYC, Intel Xeon).", "r²SCAN+rVV10 single point on a slab, with a search for lower electronic states, 2 runs (84 to 86 atoms): 110 to 180 s each on 16 vCPUs (AMD EPYC).", "optB88-vdW single point on a slab, with a search for lower electronic states, 2 runs (84 to 86 atoms): 37 to 43 s each on 16 vCPUs (AMD EPYC, Intel Xeon).", "RPBE single point on a slab, with a search for lower electronic states, 2 runs (84 to 86 atoms): 19 to 31 s each on 16 vCPUs (AMD EPYC).", "rev-vdW-DF2 force constants of an adsorbate by finite differences in the DFT code (86 atoms): 480 s on 16 vCPUs (Intel Xeon)."]}